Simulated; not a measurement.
{"formula": "Ti4CuC2S", "space_group": "P-6m2", "property": "Bader charges", "method": {"name": "r²SCAN, with Bader's analysis of the density", "program": "our DFT code", "known_error": "In our tests on over 100 crystals, our DFT code's and VASP's mean charges of an element differed by 0.01 e in the median, and by about 0.3 e at most, in perchlorates, where our DFT code's match a calculation with all the electrons."}, "notes": ["Sites are numbered by element in the order of the structure's list, and are given only where an element's atoms differ by 0.05 e or more.", "A Bader charge is not an oxidation state: in a salt it's usually smaller, and in an alloy it also counts how the atoms share the space.", "Our own script averages the atoms' charges, and gives any maximum of the density on a bond between two like atoms of a non-metal or metalloid to those atoms.", "Electrons between the atoms, as in an electride, count as an atom's unless the density has a maximum there."], "caution": "The crystal's structure or ground state is in some doubt; see the notes after the results.", "structure": {"cell": {"a": 3.125, "c": 12.021}, "sites": [["Ti", "2g", 0, 0, 0.3583], ["Ti", "2h", "1/3", "2/3", 0.1681], ["Cu", "1a", 0, 0, 0], ["C", "2i", "2/3", "1/3", 0.2616], ["S", "1d", "1/3", "2/3", 0.5]], "relaxed_in": "r²SCAN", "starting_structure": "a calculated one from the Open Quantum Materials Database"}, "values": {"mean_charges_e": {"Ti": 1.58, "Cu": -0.97, "C": -2.04, "S": -1.29}, "charges_of_unlike_sites_e": {"Ti1": 1.65, "Ti2": 1.52}, "mean_basin_volumes_Å3": {"Ti": 9.2, "Cu": 20.1, "C": 13.3, "S": 18.2}}, "ground_state": {"method": "r²SCAN", "program": "our DFT code", "energy_above_hull_meV_per_atom": 91, "magnetic_order": "ferromagnetic", "kind_of_order_is_decided_in_this_method": false}, "notes_on_the_results": {"notes": ["The remaining notes are on the crystal's structure and ground state.", "The magnetic order is undecided, since a rougher run with opposed spins, which are slight within the atomic spheres, ended near or below parallel spins and wasn't followed up. DFT often gives a metal weak moments that the real one lacks, so this one's may not be real."]}, "run_times": {"this_property": ["Our DFT code, r²SCAN single point with Bader charges (8 atoms, 1,024 k-points, spin-polarised): 1.8 min on 4 vCPUs (Intel Xeon)."]}}